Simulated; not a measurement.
{"formula": "VRhZn", "space_group": "P4/nmm", "property": "surface energy and work function", "of": {"face": "(1 0 1)", "termination": "half a plane of Rh, with VZn at 0.92 Å beneath it as cut"}, "method": {"name": "r²SCAN on a slab", "program": "dft", "known_error": "In our r²SCAN tests, work functions were 0.2 eV too low on average and up to 0.7 (37 faces of 16 crystals), and five elements' mean surface energies within 21% of measurement; compounds' are untested."}, "notes": ["The surface stress is rough: in our test on one face of a metal, it went from 0.8 to 1.9 N/m with the mesh and the thickness.", "The cut leaves half of one plane on each side, and a face that ends in a whole plane can have very different values.", "The slab is bare and stoichiometric. A learned potential (PET-OMat) chose its cut and starting positions, from which r²SCAN relaxed it. A reconstruction may have been missed, and no other thickness was tried."], "structure": {"origin_choice": 2, "cell": {"a": 2.972, "c": 9.097}, "sites": [["V", "2c", 0.25, 0.25, 0.0837], ["Rh", "2c", 0.25, 0.25, 0.7579], ["Zn", "2c", 0.25, 0.25, 0.4162]], "relaxed_in": "r²SCAN", "starting_structure": "a guess, made by putting other elements into another crystal's structure, and relaxing or resizing it with learned potentials", "slab": {"atoms": 30, "thickness_A": 14.1, "surface_cell": {"a": 2.97, "b": 9.57, "gamma": 90.0}}}, "values": {"surface_energy_J_per_m2": 2.37, "work_function_eV": 4.29, "tensile_surface_stress_averaged_over_directions_N_per_m": 4.2, "outer_atoms_move_out_from_slab_middle_A": {"Rh": -0.09}}, "ground_state": {"method": "r²SCAN", "program": "dft", "energy_above_hull_meV_per_atom": 6, "magnetic_order": "none"}, "notes_on_the_results": {"notes": ["The cut breaks 14.1 Rh–Zn (2.63 Å), 14.1 V–Rh (2.55 Å), 14.1 V–V (2.60 to 2.97 Å), 14.1 Zn–Zn (2.60 to 2.97 Å) and 7.0 Rh–Rh (2.97 Å) bonds per nm², for the two new faces together.", "Another cut of this face gives 2.29 J/m²."]}, "run_times": {"this_property": ["The learned potential PET-OMat, first guess at the structure, which DFT may not use (6 atoms): 10 s on 4 vCPUs (AMD EPYC).", "The learned potential PET-OMat, screening and relaxations of candidate slabs, 3 runs (at most 112 atoms): from 39 s (1 face) to 2.2 min (14 faces) on 16 vCPUs (AMD EPYC), summing to 3.7 min.", "r²SCAN relaxation in a fixed cell, 5 runs (cell with vacuum): from 7 s (12 atoms, 169 k-points, 4 steps) to 2.1 min (60 atoms, 26 k-points, 5 steps) on 16 vCPUs, summing to 4.7 min.", "r²SCAN single point, 4 runs: from 19 s (6 atoms, 2,888 k-points) to 35 s (6 atoms, 2,622 k-points) on 4 vCPUs (AMD EPYC), summing to 1.7 min.", "r²SCAN single point, 5 runs: from 18 s (12 atoms, 1,254 k-points) to 97 s (60 atoms, 57 k-points, cell with vacuum) on 16 vCPUs (AMD EPYC), summing to 4.1 min.", "Together these used 3.5 vCPU-hours.", "These runs were for 5 cuts of its faces together."]}}